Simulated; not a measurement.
{"material": "Ru(0001) on NaF(110) (rock salt structure)", "family": "metal films on oxides and halides", "design": {"metal": "Ru(0001)", "substrate": "NaF(110)"}, "interface": "Ru(0001) on NaF(110) (rock salt structure)", "metal_structure": "hcp", "model": "A clean film on a clean face, at 0 K. It is strained to a common cell with at least six of its atoms to a layer, and never to a smaller one or a multiple of that, even where the two lattices match, so it usually meets the face at many different sites. The work of adhesion is the work to part them, or twice the metal's surface energy if that is less. The contact angle follows from it by the Young–Dupré equation.", "method": "r²SCAN+rVV10 with PAW at 450 eV, in the DFT code. The learned potential PET-MAD searched for the face's reconstruction and the film's placing, and DFT relaxed the lowest that it found, with the ceramic's lower half held and the film's outer layers rigid. There is no dipole correction. Each material's crystal and surface energy, and an insulator's band edges, were calculated once beforehand, and aren't among this design's timed runs.", "check_against_measurements": {"summary": "The work of adhesion was compared with published wetting, mostly read at second hand (Harding 1970, Ogino 1973, Li 1992, Gladkikh 2015, and others). Nearly all is of liquid drops, whose works were divided by 0.78, the median ratio of the liquids' measured tensions to the calculated surface energies. On 46 pairs, changes were 0.73 J/m² off, against 0.84 for predicting none, but changes of substrate alone were no better than predicting none, and Fe, Co and Ni on silica came out about 1 J/m² too low. So the least change is supported only for a change of metal. A single contact angle, fitted to all pairs, does better, at 0.60. Pairs that reacted in the laboratory were left out, though some are allowed here, such as Ti on MgO. The angle was not scored, and the height and the barrier are unchecked. Three pairs that were found later, on Y₂O₃ and BaTiO₃, were missed by 0.4 to 0.6 J/m², and leave those figures nearly as they are. Only 16 of the listed crystals were compared, so the rest are unchecked, as are films of Sb, Bi and compounds.", "properties": {"work of adhesion": {"bar": "missed, with an error in a change of 0.73 J/m² where at most 0.45 was allowed, and 73% of signs right where 80% were needed", "least_change_taken_as_resolved": "0.8 J/m²"}}, "failed": {"a work of adhesion's change between two substrates": "an error in a change of 0.68 J/m², against a bar of 0.45 and 0.60 for predicting no change"}}, "work_of_adhesion_J_per_m2": 0.6, "work_to_part_J_per_m2": 0.6, "work_to_part_before_sides_relax_J_per_m2": 0.7, "work_to_part_by_PET_MAD_J_per_m2": 0.34, "given_back_as_sides_relax_J_per_m2": {"film": 0.05, "ceramic": 0.05}, "contact_angle_degrees": 144, "metal_surface_energy_J_per_m2": 3.24, "ceramic_surface_energy_mean_of_both_faces_J_per_m2": 0.83, "first_layer_above_highest_ceramic_atom_angstrom": 2.46, "first_layer_to_nearest_ceramic_atom": {"Ru–F": {"least_angstrom": 2.38, "mean_angstrom": 3.12, "film_atoms": 12, "film_atoms_near_the_least": 2, "near_means_within_angstrom": 0.35}, "Ru–Na": {"least_angstrom": 2.82, "mean_angstrom": 3.22, "film_atoms": 12, "film_atoms_near_the_least": 5, "near_means_within_angstrom": 0.35}}, "in_the_top_angstrom_of_a_cell_of_the_bare_face": "1 F and 1 Na", "area_angstrom2": 73.9, "film_principal_strains": [-0.0009, -0.021], "angle_as_laid_between_film_shortest_in_plane_bond_and_face_shortest_repeat_degrees": 25.2, "k_mesh": [4, 3, 1], "electron_barrier_with_HSE06_edges_eV": 3.83, "ceramic_HSE06_gap_on_its_mesh_eV": 8.73, "barrier_range_over_the_middle_atoms_eV": 0.18, "barrier_definition": "The bulk's HSE06 conduction edge, lined up on the electrostatic potential at the slab's middle atoms, less the slab's r²SCAN+rVV10 Fermi level. The range is the span of those atoms' line-ups. That span is between single sites of a thin, relaxed slab, and isn't the mean's error. In 173 test designs the innermost atoms alone moved the mean by at most about 0.25 eV.", "bulk_HSE06_and_r2SCAN_edges_seconds_on_16_CPUs": 4, "structure_relaxed_by_PET_MAD": {"cell_angstrom": [[-6.464, 4.571, 0.0], [-3.232, -9.141, 0.0], [0.0, 0.0, 28.162]], "elements": ["F", "F", "F", "F", "F", "Na", "Na", "Na", "Na", "Na", "F", "F", "F", "F", "F", "Na", "Na", "Na", "Na", "Na", "F", "F", "F", "F", "F", "Na", "Na", "Na", "Na", "Na", "F", "F", "F", "F", "F", "Na", "Na", "Na", "Na", "Na", "F", "F", "F", "F", "F", "Na", "Na", "Na", "Na", "Na", "F", "F", "F", "F", "F", "Na", "Na", "Na", "Na", "Na", "Ru", "Ru", "Ru", "Ru", "Ru", "Ru", "Ru", "Ru", "Ru", "Ru", "Ru", "Ru", "Ru", "Ru", "Ru", "Ru", "Ru", "Ru", "Ru", "Ru", "Ru", "Ru", "Ru", "Ru", "Ru", "Ru", "Ru", "Ru", "Ru", "Ru", "Ru", "Ru", "Ru", "Ru", "Ru", "Ru", "Ru", "Ru", "Ru", "Ru", "Ru", "Ru", "Ru", "Ru", "Ru", "Ru", "Ru", "Ru"], "positions_angstrom": [[-6.464, -2.288, 5.5], [-6.464, 2.282, 5.5], [-3.232, -2.288, 5.5], [-3.232, 2.282, 5.5], [-3.232, -6.859, 5.5], [-6.463, -4.574, 5.534], [-6.463, -0.003, 5.534], [-3.231, -4.574, 5.534], [-3.231, -0.003, 5.534], [-6.463, 4.568, 5.534], [-4.847, -4.573, 7.065], [-4.847, -0.002, 7.065], [-8.079, -0.002, 7.065], [-1.615, -0.002, 7.065], [-8.079, -4.573, 7.065], [-4.848, -2.288, 7.053], [-4.848, 2.283, 7.053], [-1.616, -2.288, 7.053], [-4.848, -6.858, 7.053], [-8.08, -2.288, 7.053], [-6.464, -2.285, 8.72], [-6.464, 2.285, 8.72], [-3.232, -2.285, 8.72], [-3.232, 2.285, 8.72], [-3.232, -6.856, 8.72], [-6.464, -4.571, 8.72], [-6.464, -0.0, 8.72], [-3.232, -4.571, 8.72], [-3.232, -0.0, 8.72], [0.0, 0.0, 8.72], [-4.836, -4.563, 10.348], [-4.845, -0.002, 10.382], [-1.614, -4.566, 10.399], [-1.621, -0.0, 10.403], [-8.09, -4.579, 10.351], [-4.842, -2.28, 10.319], [-4.851, 2.278, 10.319], [-1.616, -2.281, 10.311], [-4.846, -6.851, 10.311], [-8.082, -2.291, 10.308], [-6.475, -2.27, 11.971], [-6.503, 2.27, 12.005], [-3.182, -2.266, 12.021], [-3.215, 2.267, 11.981], [-3.23, -6.855, 11.982], [-6.464, -4.57, 11.962], [-6.478, -0.013, 12.03], [-3.217, -4.572, 12.014], [-3.224, 0.01, 12.054], [-0.012, 0.001, 12.015], [-4.844, -4.516, 13.494], [-4.882, 0.015, 13.586], [-1.67, -4.697, 13.861], [-1.517, 0.101, 13.868], [-8.081, -4.613, 13.511], [-4.854, -2.276, 13.484], [-4.84, 2.287, 13.481], [-1.6, -2.308, 13.543], [-4.846, -6.755, 13.499], [-8.075, -2.384, 13.492], [-6.119, -1.99, 16.318], [-8.254, -0.421, 16.159], [-8.537, -3.122, 16.305], [-8.799, -5.781, 16.294], [-9.041, -8.429, 16.265], [-10.434, 1.087, 16.292], [-10.68, -1.57, 16.309], [-10.976, -4.261, 16.165], [-11.229, -6.917, 16.334], [-12.833, -0.068, 16.29], [-13.117, -2.709, 16.316], [-13.393, -5.409, 16.289], [-6.746, -0.55, 18.342], [-8.888, 0.943, 18.352], [-9.135, -1.689, 18.335], [-9.448, -4.369, 18.355], [-9.678, -7.039, 18.357], [-11.033, 2.488, 18.37], [-11.316, -0.18, 18.379], [-11.564, -2.859, 18.347], [-11.846, -5.494, 18.348], [-7.002, -3.232, 18.378], [-7.268, -5.885, 18.372], [-14.007, -3.991, 18.376], [-6.106, -1.965, 20.534], [-8.261, -0.441, 20.534], [-8.53, -3.108, 20.534], [-8.799, -5.774, 20.534], [-9.069, -8.44, 20.534], [-10.415, 1.082, 20.534], [-10.685, -1.584, 20.534], [-10.954, -4.25, 20.534], [-11.223, -6.916, 20.534], [-12.839, -0.06, 20.534], [-13.109, -2.727, 20.534], [-13.378, -5.393, 20.534], [-6.735, -0.568, 22.662], [-8.889, 0.955, 22.662], [-9.158, -1.711, 22.662], [-9.428, -4.377, 22.662], [-9.697, -7.044, 22.662], [-11.044, 2.479, 22.662], [-11.313, -0.188, 22.662], [-11.582, -2.854, 22.662], [-11.852, -5.52, 22.662], [-7.004, -3.235, 22.662], [-7.273, -5.901, 22.662], [-14.006, -3.996, 22.662]]}, "structure_relaxed_by_DFT": {"cell_angstrom": [[-6.464, 4.571, 0.0], [-3.232, -9.141, 0.0], [0.0, 0.0, 28.162]], "elements": ["F", "F", "F", "F", "F", "Na", "Na", "Na", "Na", "Na", "F", "F", "F", "F", "F", "Na", "Na", "Na", "Na", "Na", "F", "F", "F", "F", "F", "Na", "Na", "Na", "Na", "Na", "F", "F", "F", "F", "F", "Na", "Na", "Na", "Na", "Na", "F", "F", "F", "F", "F", "Na", "Na", "Na", "Na", "Na", "F", "F", "F", "F", "F", "Na", "Na", "Na", "Na", "Na", "Ru", "Ru", "Ru", "Ru", "Ru", "Ru", "Ru", "Ru", "Ru", "Ru", "Ru", "Ru", "Ru", "Ru", "Ru", "Ru", "Ru", "Ru", "Ru", "Ru", "Ru", "Ru", "Ru", "Ru", "Ru", "Ru", "Ru", "Ru", "Ru", "Ru", "Ru", "Ru", "Ru", "Ru", "Ru", "Ru", "Ru", "Ru", "Ru", "Ru", "Ru", "Ru", "Ru", "Ru", "Ru", "Ru", "Ru", "Ru"], "positions_angstrom": [[-6.464, -2.288, 5.5], [-6.464, 2.282, 5.5], [-3.232, -2.288, 5.5], [-3.232, 2.282, 5.5], [-3.232, -6.859, 5.5], [-6.463, -4.574, 5.534], [-6.463, -0.003, 5.534], [-3.231, -4.574, 5.534], [-3.231, -0.003, 5.534], [-6.463, 4.568, 5.534], [-4.847, -4.573, 7.065], [-4.847, -0.002, 7.065], [-8.079, -0.002, 7.065], [-1.615, -0.002, 7.065], [-8.079, -4.573, 7.065], [-4.848, -2.288, 7.053], [-4.848, 2.283, 7.053], [-1.616, -2.288, 7.053], [-4.848, -6.858, 7.053], [-8.08, -2.288, 7.053], [-6.464, -2.285, 8.72], [-6.464, 2.285, 8.72], [-3.232, -2.285, 8.72], [-3.232, 2.285, 8.72], [-3.232, -6.856, 8.72], [-6.464, -4.571, 8.72], [-6.464, 0.0, 8.72], [-3.232, -4.571, 8.72], [-3.232, 0.0, 8.72], [0.0, 0.0, 8.72], [-4.834, -4.566, 10.335], [-4.846, -0.002, 10.356], [-1.616, -4.57, 10.38], [-1.614, -0.003, 10.381], [-8.089, -4.579, 10.334], [-4.84, -2.282, 10.324], [-4.852, 2.278, 10.324], [-1.615, -2.286, 10.31], [-4.842, -6.851, 10.312], [-8.083, -2.293, 10.311], [-6.475, -2.275, 11.93], [-6.498, 2.268, 11.967], [-3.192, -2.274, 11.971], [-3.212, 2.267, 11.935], [-3.231, -6.86, 11.95], [-6.46, -4.574, 11.964], [-6.481, -0.016, 12.031], [-3.213, -4.577, 12.023], [-3.213, 0.008, 12.035], [-0.009, -0.002, 12.021], [-4.842, -4.522, 13.486], [-4.85, 0.003, 13.526], [-1.66, -4.687, 13.799], [-1.527, 0.081, 13.81], [-8.077, -4.622, 13.486], [-4.858, -2.275, 13.468], [-4.831, 2.273, 13.465], [-1.611, -2.294, 13.51], [-4.852, -6.778, 13.482], [-8.067, -2.375, 13.474], [-6.124, -1.976, 16.304], [-8.251, -0.418, 16.164], [-8.537, -3.112, 16.304], [-8.804, -5.776, 16.283], [-9.056, -8.438, 16.262], [-10.43, 1.082, 16.274], [-10.684, -1.579, 16.307], [-10.975, -4.267, 16.163], [-11.228, -6.919, 16.331], [-12.835, -0.059, 16.258], [-13.113, -2.708, 16.3], [-13.387, -5.394, 16.272], [-6.736, -0.559, 18.343], [-8.886, 0.958, 18.341], [-9.144, -1.696, 18.329], [-9.434, -4.368, 18.345], [-9.687, -7.032, 18.34], [-11.04, 2.487, 18.322], [-11.313, -0.182, 18.351], [-11.574, -2.85, 18.331], [-11.85, -5.506, 18.332], [-6.999, -3.223, 18.349], [-7.266, -5.893, 18.333], [-14.0, -3.985, 18.357], [-6.113, -1.966, 20.48], [-8.267, -0.442, 20.48], [-8.537, -3.109, 20.48], [-8.806, -5.775, 20.48], [-9.075, -8.441, 20.48], [-10.422, 1.081, 20.48], [-10.691, -1.585, 20.48], [-10.961, -4.251, 20.48], [-11.23, -6.918, 20.48], [-12.846, -0.062, 20.48], [-13.115, -2.728, 20.48], [-13.385, -5.394, 20.48], [-6.741, -0.57, 22.608], [-8.896, 0.954, 22.608], [-9.165, -1.712, 22.608], [-9.434, -4.378, 22.608], [-9.704, -7.045, 22.608], [-11.05, 2.478, 22.608], [-11.32, -0.189, 22.608], [-11.589, -2.855, 22.608], [-11.858, -5.521, 22.608], [-7.01, -3.236, 22.608], [-7.28, -5.902, 22.608], [-14.013, -3.998, 22.608]]}, "notes_on_the_results": {"warnings": ["The ceramic's top, from which the height is taken, is at its highest F, and 0.27 Å above the bare face's. Of the atoms in its outer 1 Å, 2 of 5 F have risen by 0.26 to 0.27 Å. The rest have kept their heights within 0.1 Å."]}, "run_times": ["search of a film's placings with PET-MAD (108 atoms): 80 s on 16 vCPUs (AMD EPYC).", "r²SCAN+rVV10 relaxation of a slab, 5 runs (48 to 108 atoms): 39 to 218 s each on 16 vCPUs (AMD EPYC, Intel Xeon).", "r²SCAN+rVV10 levels of a slab (108 atoms): 110 s on 16 vCPUs (Intel Xeon)."]}